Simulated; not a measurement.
{"formula": "C2H4N8O2Rb2", "space_group": "P2_1/c", "property": "Bader charges", "method": {"name": "r²SCAN+rVV10, with Bader's analysis of the density", "program": "our DFT code", "known_error": "In our tests on over 100 crystals, our DFT code's and VASP's mean charges of an element differed by 0.01 e in the median, and by about 0.3 e at most, in perchlorates, where our DFT code's match a calculation with all the electrons."}, "notes": ["Sites are numbered by element in the order of the structure's list, and are given only where an element's atoms differ by 0.05 e or more.", "A Bader charge is not an oxidation state: in a salt it's usually smaller, and in an alloy it also counts how the atoms share the space.", "Our own script averages the atoms' charges, and gives any maximum of the density on a bond between two like atoms of a non-metal or metalloid to those atoms.", "The remaining notes are on the crystal's structure and ground state.", "The gap in r²SCAN+rVV10 is typically 20 to 30% too narrow, by our tests."], "structure": {"cell": {"a": 4.022, "b": 11.275, "c": 9.84, "beta": 92.63}, "sites": [["Rb", "4e", 0.2357, 0.0962, 0.1706], ["C", "4e", 0.0856, 0.5559, 0.994], ["O", "4e", 0.2731, 0.0903, 0.8703], ["N", "4e", 0.1039, 0.617, 0.8778], ["N", "4e", 0.2467, 0.6115, 0.0976], ["N", "4e", 0.2832, 0.7131, 0.9114], ["N", "4e", 0.3665, 0.7096, 0.042], ["H", "4e", 0.1515, 0.1059, 0.7832], ["H", "4e", 0.405, 0.1626, 0.8886]], "relaxed_in": "r²SCAN+rVV10", "starting_structure": "a calculated one from the Materials Cloud three-dimensional crystals database, as copied in the data set Massive Atomic Diversity"}, "values": {"mean_charges_e": {"Rb": 0.89, "C": 1.04, "O": -1.29, "N": -0.47, "H": 0.61}, "charges_of_unlike_sites_e": {"N1": -0.75, "N2": -0.74, "N3": -0.18, "N4": -0.2}, "mean_basin_volumes_Å3": {"Rb": 25.7, "C": 6.7, "O": 20.3, "N": 13.7, "H": 1.9}}, "ground_state": {"method": "r²SCAN+rVV10", "program": "our DFT code", "energy_above_hull_meV_per_atom": 162, "magnetic_order": "none"}, "run_times": {"this_property": ["Our DFT code, r²SCAN+rVV10 single point with Bader charges (36 atoms, 84 k-points): 21 s on 16 vCPUs (AMD EPYC)."]}}